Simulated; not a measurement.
{"formula": "Ba6Mg7F26", "space_group": "Immm", "property": "surface energy and band edges", "of": {"face": "(0 1 1)", "terminations": ["Ba (out of BaF2), with 2 F at 0.36 Å beneath it as cut", "2 F (out of BaF2), with 2 Mg at 0.84 Å beneath it as cut"]}, "method": {"name": "r²SCAN on a slab, with HSE06 for the band edges that are marked so", "program": "dft", "known_error": "In our tests on ten faces, ionisation energies were on average 0.4 eV off in HSE06 and 0.8 in r²SCAN, and up to 1.1 and 1.7 too low (MgO), and seven faces' affinities 0.3 and 0.4 eV off on average, and up to 0.9 and 1.2; the surface energy is untested."}, "notes": ["The band edges are the crystal's own, and leave out the face's states in the gap, which either side may hold.", "The cut shares one plane's atoms unevenly between the two sides, and a face that ends in a whole plane can have very different values.", "The cut breaks 10.6 Ba–F (2.60 to 3.04 Å) and 5.3 Mg–F (1.98 Å) bonds per nm², for the two new faces together.", "The slab's two sides differ, so its energy and stress are their means, and any pair of numbers is in the order of the terminations.", "The slab is bare and stoichiometric. A learned potential (PET-OMat) chose its cut and starting positions, from which r²SCAN relaxed it, with its middle held. A reconstruction may have been missed.", "The remaining notes are on the crystal's structure and ground state.", "The gap of a halide in r²SCAN is typically 25 to 35% too narrow, by our tests."], "caution": "Some of these results are doubtful; see the notes after them.", "structure": {"cell": {"a": 5.834, "b": 12.132, "c": 15.038}, "sites": [["Ba", "4i", 0, 0, 0.1468], ["Ba", "8l", 0, 0.2395, 0.351], ["Mg", "2b", 0, 0.5, 0.5], ["Mg", "4f", 0.2532, 0.5, 0], ["Mg", "4g", 0, 0.2323, 0], ["Mg", "4j", 0.5, 0, 0.2789], ["F", "4i", 0, 0, 0.4113], ["F", "4j", 0.5, 0, 0.1303], ["F", "4j", 0.5, 0, 0.4108], ["F", "8l", 0, 0.2193, 0.1274], ["F", "8n", 0.2507, 0.1123, 0], ["F", "8n", 0.2562, 0.3367, 0], ["F", "16o", 0.2322, 0.3865, 0.2421]], "relaxed_in": "r²SCAN", "starting_structure": "a calculated one from the Materials Project", "slab": {"atoms": 117, "thickness_A": 28.3, "surface_cell": {"a": 5.83, "b": 10.09, "gamma": 73.2}}}, "values": {"mean_surface_energy_J_per_m2": 0.69, "ionisation_energy_eV": [7.87, 8.63], "electron_affinity_eV": [-0.2, 0.56], "ionisation_energy_hse06_eV": [8.93, 9.69], "electron_affinity_hse06_eV": [-0.39, 0.37], "filled_surface_states_above_valence_top_eV": 0.33, "mean_tensile_surface_stress_averaged_over_directions_N_per_m": 0.1, "outer_atoms_move_out_from_slab_middle_A": [{"Ba": -0.28}, {"F": {"least": -0.2, "greatest": 0.16}}]}, "ground_state": {"method": "r²SCAN", "program": "dft", "energy_above_hull_meV_per_atom": 1, "magnetic_order": "none"}, "notes_on_the_results": {"notes": ["The slab's lowest empty level lies 0.7 eV below the crystal's conduction band. It isn't counted as a state of the face, since it is bound by under 0.7 eV, if at all, and so probably spreads into the vacuum.", "The gap is wider than any in our tests, so the band edges may be off by more than in those.", "Another cut of this face gives 0.77 J/m², as the mean of its two sides."]}, "run_times": {"this_property": ["The learned potential PET-OMat, first guess at the structure, which DFT may not use (39 atoms): 9 s on 4 vCPUs (Intel Xeon).", "The learned potential PET-OMat, screening and relaxations of candidate slabs, 4 runs: from 3.0 min (at most 128 atoms, 1 face) to 8.1 min (at most 128 atoms, 10 faces) on 16 vCPUs, summing to 22 min.", "r²SCAN relaxation in a fixed cell, 3 runs (cell with vacuum): from 31 s (78 atoms, 6 k-points, 5 steps) to 3.0 min (156 atoms, 2 k-points, 5 steps) on 16 vCPUs, summing to 5.2 min.", "r²SCAN relaxation in a fixed cell (78 atoms, 9 k-points, cell with vacuum, 6 steps): 6 s on one H100 GPU.", "r²SCAN single point, 2 runs (156 atoms, 4 k-points, cell with vacuum): 80 to 83 s each on 16 vCPUs (AMD EPYC).", "r²SCAN single point, 5 runs: from 24 s (39 atoms, 32 k-points) to 1.8 min (78 atoms, 8 k-points, cell with vacuum) on 4 vCPUs, summing to 5.0 min.", "r²SCAN relaxation in a fixed cell, 6 runs (cell with vacuum): from 39 s (117 atoms, 6 k-points, 4 steps) to 2.7 min (234 atoms, 2 k-points, 8 steps) on 16 vCPUs (AMD EPYC), summing to 11 min.", "r²SCAN single point, 12 runs (cell with vacuum): from 30 s (78 atoms, 6 k-points) to 2.5 min (234 atoms, 4 k-points) on 16 vCPUs (AMD EPYC), summing to 15 min.", "r²SCAN single point (78 atoms, 3 k-points, cell with vacuum): 43 s on 4 vCPUs (AMD EPYC).", "r²SCAN single point with band energies, 5 runs (cell with vacuum): from 2.0 min (117 atoms, 8 k-points, bands at 18 k-points) to 9.7 min (234 atoms, 4 k-points, bands at 14 k-points) on 16 vCPUs (AMD EPYC), summing to 28 min.", "r²SCAN single point with band energies, 2 runs (39 atoms, bands at 1 k-point): 20 s (16 k-points) and 30 s (24 k-points) on 4 vCPUs (AMD EPYC).", "HSE06 single point with band energies (39 atoms, 16 k-points, bands at 1 k-point): 52 s on 16 vCPUs (Intel Xeon).", "HSE06 single point, 5 runs (cell with vacuum): from 80 s (78 atoms, 3 k-points) to 6.1 min (156 atoms, 2 k-points) on 16 vCPUs (AMD EPYC), summing to 18 min.", "Together these used 28 vCPU-hours and 6 s of an H100.", "These runs were for 5 cuts of its faces together."]}}